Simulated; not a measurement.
{"formula": "C6H4Cu2N4S2", "space_group": "P2_1/c", "property": "Seebeck coefficient against doping and temperature", "of": {"carriers": "holes"}, "method": {"name": "Boltzmann equation at a constant relaxation time, on r²SCAN's bands with spin–orbit coupling and without rVV10", "program": "The DFT code and BoltzTraP2 26.3.1", "known_error": "In our only tests with gaps over 1 eV in r²SCAN, on three oxides and TiCoSb, whose gaps reach 2.2 eV, it fell short of all 14 measured coefficients, typically by a third. Our checks add no k-points between the lines that a note describes, so a value can occasionally be off by several times what they show, above all where many bands cross near an edge, as in a supercell."}, "notes": ["Each mass is that of one parabolic band with as many holes and the same conductivity or Seebeck coefficient. Those are of the holes alone, and count the undoped crystal's own among them.", "While one sign of carrier conducts, the coefficient depends on how the relaxation time changes with energy, and not on its length. The second set of values has scattering in proportion to the density of states, which in doped crystals missed measurements by more, nearly always falling short, and sometimes had the wrong sign.", "Doping only moves the Fermi level in the static crystal's bands, which is crude at 10²¹ per cm³. Phonon drag and polarons are left out, and whether the crystal can be so doped or so heated isn't calculated.", "The remaining notes are on the crystal's structure and ground state.", "r²SCAN+rVV10 puts Cu's and Ag's filled d levels too high, so such a compound's gap is typically 0.6 to 1.1 eV too narrow, and can close."], "caution": "Some of these results are doubtful; see the notes after them.", "values": {"net_doping_per_cm3": [1e+18, 1e+19, 1e+20, 1e+21], "seebeck_coefficient_microvolt_per_K": {"300 K": [640, 443, 253, 101], "600 K": [738, 541, 344, 160], "900 K": [516, 570, 385, 190]}, "seebeck_coefficient_with_scattering_by_density_of_states_microvolt_per_K": {"300 K": [564, 367, 186, 62], "600 K": [678, 480, 286, 121], "900 K": [558, 530, 341, 157]}, "seebeck_coefficient_by_axis_microvolt_per_K": {"best conducting": {"300 K": [647, 449, 259, 103], "600 K": [743, 546, 349, 164], "900 K": [472, 573, 391, 196]}, "second": {"300 K": [648, 450, 259, 102], "600 K": [739, 541, 344, 155], "900 K": [668, 571, 377, 179]}, "third": {"300 K": [576, 378, 188, 60], "600 K": [670, 473, 278, 106], "900 K": [null, 509, 327, 141]}}, "conductivity_over_relaxation_time_1e18_per_ohm_m_s": {"300 K": [0.013, 0.13, 1.3, 12], "600 K": [0.012, 0.12, 1.2, 12], "900 K": [0.029, 0.12, 1.1, 11]}, "conductivity_over_relaxation_time_by_axis_1e18_per_ohm_m_s": {"best conducting": {"300 K": [0.026, 0.26, 2.6, 25], "600 K": [0.025, 0.25, 2.5, 24], "900 K": [0.063, 0.25, 2.4, 23]}, "second": {"300 K": [0.01, 0.1, 1.0, 10], "600 K": [0.01, 0.1, 1.0, 9.8], "900 K": [0.021, 0.094, 0.91, 8.7]}, "third": {"300 K": [0.0036, 0.035, 0.31, 1.5], "600 K": [0.0019, 0.019, 0.18, 1.2], "900 K": [null, 0.014, 0.13, 0.99]}}, "undoped_seebeck_coefficient_microvolt_per_K": {"600 K": 509, "900 K": 417}, "undoped_seebeck_coefficient_with_scattering_by_density_of_states_microvolt_per_K": {"600 K": 726, "900 K": 506}, "undoped_seebeck_coefficient_by_axis_microvolt_per_K": {"best conducting": {"600 K": 392, "900 K": 348}, "second": {"600 K": 926, "900 K": 668}, "third": {"600 K": null, "900 K": null}}, "undoped_conductivity_over_relaxation_time_1e18_per_ohm_m_s": {"600 K": 0.00055, "900 K": 0.024}, "undoped_conductivity_over_relaxation_time_by_axis_1e18_per_ohm_m_s": {"best conducting": {"600 K": 0.0012, "900 K": 0.053}, "second": {"600 K": 0.00036, "900 K": 0.016}, "third": {"600 K": null, "900 K": null}}, "undoped_carriers_of_each_sign_per_cm3": {"600 K": 3.4e+16, "900 K": 1.6e+18}, "fermi_level_below_the_valence_band_top_eV": {"300 K": [-0.12, -0.06, 0.0, 0.11], "600 K": [-0.31, -0.19, -0.07, 0.09], "900 K": [-0.45, -0.33, -0.16, 0.05]}, "conductivity_mass_in_electron_masses": {"300 K": [2.1, 2.1, 2.2, 2.3], "600 K": [2.3, 2.3, 2.3, 2.4], "900 K": [2.5, 2.5, 2.5, 2.6]}, "seebeck_mass_in_electron_masses": {"300 K": [3.1, 3.1, 3.2, 3.6], "600 K": [3.4, 3.4, 3.4, 3.3], "900 K": [3.1, 3.1, 3.1, 2.9]}, "highest_power_factor_over_relaxation_time_1e10_W_per_m_K2_s": {"300 K": 13, "600 K": 30, "900 K": 39}, "doping_at_that_power_factor_per_cm3": {"300 K": 8e+20, "600 K": 1e+21, "900 K": 1e+21}, "seebeck_coefficient_at_that_power_factor_microvolt_per_K": {"300 K": 111, "600 K": 160, "900 K": 190}, "gap_of_these_bands_eV": 1.04}, "structure": {"cell": {"a": 5.729, "b": 13.639, "c": 6.394, "beta": 113.13}, "sites": [["Cu", "4e", 0.1814, 0.1785, 0.1295], ["C", "4e", 0.2498, 0.5034, 0.8814], ["C", "4e", 0.3729, 0.5753, 0.0383], ["C", "4e", 0.3979, 0.6705, 0.5586], ["N", "4e", 0.1757, 0.6681, 0.4734], ["N", "4e", 0.3751, 0.0725, 0.3419], ["H", "4e", 0.0464, 0.5064, 0.7845], ["H", "4e", 0.2692, 0.6365, 0.0685], ["S", "4e", 0.29, 0.1734, 0.8188]], "relaxed_in": "r²SCAN+rVV10", "starting_structure": "a measured one from the Crystallography Open Database"}, "ground_state": {"method": "r²SCAN+rVV10", "program": "dft", "energy_above_hull_meV_per_atom": 268, "magnetic_order": "none"}, "notes_on_the_results": {"notes": ["The undoped crystal's own electrons and holes change the coefficient by 10 μV/K or more up to 10¹⁹ per cm³ at 900 K, and the second set's often at heavier doping and lower temperature too. Those values hang on the gap, and on giving electrons and holes the same relaxation time. r²SCAN usually makes a gap too narrow. HSE06 gives these bands a gap of 2.05 eV.", "The bands have a gap of 1.04 eV, against a gap of 1.05 eV without spin–orbit coupling.", "The sums count the calculated bands' states within 1.2 eV of the band edges, with BoltzTraP2's limit on the Fermi function's argument (fd._FD_XMAX) set to 60. For the second set, our script finds the mean squared velocity at each energy in bins of 0.005 meV, on up to eight randomly shifted k-meshes.", "BoltzTraP2 interpolated the bands from 495 k-points that symmetry leaves distinct, and misses further points near the edges by about 1 meV. The crystal's lattice planes lie up to 13.6 Å apart, so each k-point near a band edge was put on a line of 16 across the zone, at right angles to those planes. As a check, the sums were repeated with lines of half as many, and with a Fourier series that is smoother from one line to the next, each time with other random shifts. That changes the given tables of Seebeck coefficients and conductivities by 5% or less, with a coefficient's size taken as at least 86 μV/K and at most 500. Any that it changes by over 5%, or doesn't give, is null, as is an axis's coefficient wherever its conductivity is. So is any mass or power factor that rests on one, or itself changes by over 10%, or whose best doping isn't settled.", "The undoped values hang on the gap, and the coefficient above all on the assumption that electrons and holes have the same relaxation time. At 600 K they hold only for a perfect crystal, since a real one's defects can outnumber so few carriers. At 300 K so few carriers cross the gap that they aren't given.", "The values without an axis are for grains of all orientations side by side. In so low a symmetry the axes are the conductivity's principal ones, which are found anew at each doping and temperature. It can conduct under 5% as well along the third as it does at best, so the coefficient there is of little use, and a few carriers of the other sign can set it.", "The highest power factor is sought among the dopings of 10¹⁷ to 10²¹ per cm³ that give the coefficient the carriers' own sign, and leave the Fermi level within 0.5 eV of the gap. At 600 and 900 K it is still rising at one of those limits."]}, "run_times": {"this_property": ["r²SCAN single point (36 atoms, 24 k-points): 18 s on 4 vCPUs (AMD EPYC).", "r²SCAN single point (36 atoms, 96 k-points): 13 s on 16 vCPUs (AMD EPYC).", "r²SCAN single point with band energies, 3 runs (36 atoms, 24 k-points): from 8 s (bands at 14 k-points) to 21 s (bands at 94 k-points) on 16 vCPUs (AMD EPYC), summing to 40 s.", "r²SCAN+SOC single point with band energies, 2 runs (36 atoms, 24 k-points): 51 s (bands at 38 k-points) and 1.7 min (bands at 106 k-points) on 16 vCPUs (Intel Xeon).", "r²SCAN+SOC single point with band energies, 2 runs (36 atoms, 24 k-points): 4.7 min (bands at 195 k-points) and 5.6 min (bands at 194 k-points) on 16 vCPUs (Intel Xeon).", "BoltzTraP2, band interpolation and Boltzmann transport, 3 runs (36 atoms, 16 bands): from 9 s (275 irreducible k-points) to 17 s (495 irreducible k-points) on 4 vCPUs (Intel Xeon), summing to 41 s.", "Together these used 3.7 vCPU-hours."]}}